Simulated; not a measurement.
{"formula": "DyAl3", "space_group": "R-3m", "property": "electric field gradients and quadrupole couplings", "method": {"name": "r²SCAN", "program": "our DFT code", "known_error": "In our tests on 74 crystals, 83 quadrupole couplings of various elements lay typically 10% from the measured ones, and within 25% four times in five, though small ones can be far off."}, "notes": ["The gradients are for atoms at rest. Vzz is the tensor's principal value of largest size. A coupling is the size of eQVzz/h, for the isotope's tabulated quadrupole moment Q (Stone, IAEA, INDC(NDS)-0833, 2021). A site's number counts its element's sites in the structure's order.", "In our tests on five metals of lanthanides with 4f in the core, each relaxed in both codes, our DFT code's and VASP's gradients at atoms other than the lanthanide and Pt differed by up to a quarter, and small ones and their asymmetries by more.", "Any hyperfine field from the 4f moments of Dy is left out.", "The remaining notes are on the crystal's structure and ground state.", "Dy is calculated as trivalent, with its 4f electrons held in the core, so their moment and levels are left out. Its PAW file is pslibrary's, regenerated with an added f projector that was set by agreement with VASP."], "caution": "Some of these results are doubtful; see the notes after them.", "values": {"sites": {"Dy1": {"Vzz_1e21_V_per_m2": null}, "Dy2": {"Vzz_1e21_V_per_m2": null}, "Dy3": {"Vzz_1e21_V_per_m2": null}, "Al1": {"Vzz_1e21_V_per_m2": 1.95, "asymmetry": 0.3, "Vzz_axis": "at 46° to its shortest bond (to Al)", "isotope": "27Al", "quadrupole_coupling_size_MHz": 6.93, "highest_NQR_line_MHz": 2.04}, "Al2": {"Vzz_1e21_V_per_m2": -0.84, "asymmetry": 0.81, "Vzz_axis": "at right angles to c", "isotope": "27Al", "quadrupole_coupling_size_MHz": 2.99, "highest_NQR_line_MHz": 0.816}, "Al3": {"Vzz_1e21_V_per_m2": 2.04, "asymmetry": 0.15, "Vzz_axis": "at 44° to its shortest bond (to Al)", "isotope": "27Al", "quadrupole_coupling_size_MHz": 7.22, "highest_NQR_line_MHz": 2.16}}}, "structure": {"cell": {"a": 6.075, "c": 35.751}, "sites": [["Dy", "3a", 0, 0, 0], ["Dy", "6c", 0, 0, 0.1309], ["Dy", "6c", 0, 0, 0.4001], ["Al", "9e", 0.5, 0, 0], ["Al", "18h", 0.1488, 0.8512, 0.7328], ["Al", "18h", 0.1635, 0.8365, 0.1998]], "relaxed_in": "r²SCAN", "starting_structure": "a calculated one from the Materials Project"}, "ground_state": {"method": "r²SCAN", "program": "our DFT code", "energy_above_hull_meV_per_atom": 8, "magnetic_order_without_4f_moments": "none"}, "notes_on_the_results": {"notes": ["In 10²¹ V/m², Vzz comes out as +7.25 (asymmetry 0.00) at Dy1, +2.44 (asymmetry 0.00) at Dy2 and −1.8 (asymmetry 0.00) at Dy3. That isn't given as a value, since the 4f electrons are frozen as a round shell, which leaves out their own gradient.", "By Löwdin's projections, Al1's p orbital along the axis of Vzz holds 0.61 electrons, and the two across it 0.74 each on average; Al2's p orbital along the axis of Vzz holds 0.74 electrons, and the two across it 0.70 each on average; Al3's p orbital along the axis of Vzz holds 0.61 electrons, and the two across it 0.74 each on average. These counts move charge from anions to cations, so they compare only between sites with like neighbours, and to about 0.03 electron. In our tests an imbalance of under 0.2 electron followed the gradient poorly.", "Where the asymmetry is near 1, Vzz's sign and axis say little.", "The remaining notes are on the crystal's structure and ground state.", "The crystal lies 8 meV per atom above another structure of this formula, one from the Materials Project in space group P6_3/mmc."]}, "run_times": {"this_property": ["Our DFT code, r²SCAN single point with electric field gradients, 2 runs (20 atoms): 7 s (256 k-points) and 9 s (578 k-points) on 16 vCPUs (AMD EPYC).", "Our DFT code, r²SCAN single point (20 atoms, 256 k-points): 11 s on 16 vCPUs (AMD EPYC).", "Together these used 7.2 vCPU-minutes."]}}